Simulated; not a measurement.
{"material": "ReAl12", "space_group": "Im-3 (204)", "method": "Plane-wave PAW DFT in our DFT code, on a perfect, fully ordered crystal, which may really be disordered, or stable only at another pressure or temperature. The main method, r²SCAN, relaxed it at 0 K within its space group, and searched its primitive cell for a lower electronic or magnetic state. Its Fermi surface is in r²SCAN, PBEsol, LAK (the meta-GGA of Lebeda, Aschebrock and Kümmel), HSE06 and r²SCAN with spin–orbit coupling, all from that structure and any moments, with no further search. Spin–orbit coupling is left out unless it's named. The interpolated bands were cut into sheets at a row of energies, for a thermal mean at 295 K, and Chambers's formula was summed over the electrons' semiclassical orbits on them, without magnetic breakdown. Except in any section on phonons, the scattering isn't calculated. Every state is assumed to have either the same mean free path λ or the same relaxation time, whose size then cancels from the weak-field Hall coefficient. In r²SCAN, PBEsol and r²SCAN with spin–orbit coupling the sheets are the program's coarser ones, since the run with the usual ones failed. The Hall tensors for assumed scattering in r²SCAN, PBEsol and r²SCAN with spin–orbit coupling, at 295 K, and any bands' parts of them, come instead from further runs, in which our own code summed the weak-field limit of Chambers's formula over the sheets' triangles, with no orbits. Those sheets were cut at the usual accuracy, though in r²SCAN, PBEsol and r²SCAN with spin–orbit coupling without the program's optional refinement.", "definitions": "The Hall tensor R is that of E = (R B) × J, and is negative for electrons. Its mean is a third of its trace. The Hall density is 1/|eR|, from that mean, and counts the carriers only for a single round pocket. ρλ is the resistivity times an equal path, and its mean is that of the mean conductivity. The Hall mobility is the size of the mean R over the mean resistivity, so in an anisotropic metal it mixes directions. It's left out where the anisotropy is extreme, or puts it above the mobility for every choice of axes. The ballistic conductance is per area of the named plane. x lies along a, y in the plane of a and b, and z at right angles to both.", "tests": "Our tests, as shares of a Hall tensor's largest component (or of 0.5e-10 m³/C, if that is more), for assumed scattering: in the main method, finer meshes and sheets moved about 4,000 metals' tensors at 0 K by a median 0.3%, about one in 100 by over 10%, and the worst by 56%. Our own sum over the triangles stands in for the orbits where the usual sheets failed, where ρλ differs over tenfold between directions, or where the tensors at 0 and 295 K lie very far apart. In PBEsol, VASP with BoltzTraP2 repeated 131 cells of up to 8 atoms within a median 2.5% for equal paths and 5% for equal times, though a tenth were over about 20% off, and the worst 73%. The finer settings moved the mean transverse magnetoresistance at 100 T nm by a median 0.3% of itself and up to 20%, where it's over 0.001%. HSE06's k-mesh is twice as coarse as the others', and neither it nor the phonons' meshes were tested.", "lab_check": "Our Hall coefficients missed their lab check, which was fixed beforehand for equal paths. In 15 nonmagnetic compounds at room temperature, two of them silicides and none an aluminide, the main method's differed from the measured ones by a median 59%, with one sign wrong, and 5 of 14 elements' signs were wrong too. For equal times the compounds' differed by 57%, with no sign wrong. With the phonons' own scattering they differed by 39%, with no sign wrong, in the 14 that gave a value. Most of the measurements are of films or were read off figures, and three doubtful ones were left out. Other studies of three of our worst misses, which we looked for only afterwards, differ from those used by up to tenfold and lie nearer to ours, so these figures may overstate our errors up to twofold.", "series": ["The Al–Re system: Hall coefficients", "Crystals in Im-3 with 12 Al and 1 X in the primitive cell: Hall coefficients"], "with_the_phonons'_scattering": "Its phonons weren't calculated, so its stability is unchecked too.", "Hall_coefficient_at_295_K_for_assumed_scattering_1e-10_m3_C": {"r²SCAN": {"equal_mean_free_paths": 9.14, "equal_relaxation_times": 8.26}, "PBEsol": {"equal_mean_free_paths": 8.43, "equal_relaxation_times": 7.85}, "LAK": {"equal_mean_free_paths": 9.36, "equal_relaxation_times": 8.51}, "HSE06": {"equal_mean_free_paths": 9.69, "equal_relaxation_times": 9.0}, "r²SCAN with spin–orbit coupling": {"equal_mean_free_paths": 9.51, "equal_relaxation_times": 8.5}}, "its_mean_for_equal_paths": {"sign": "All 5 methods with a value have it positive, though they share that assumption.", "range_across_methods_1e-10_m3_C": 1.26, "as_percent_of_their_mean_size": 14.0}, "from_that_mean": {"r²SCAN": {"sign": "as of holes", "Hall_density_1e22_per_cm3": 0.683, "Hall_density_per_atom": 0.11, "Hall_mobility_for_each_nm_of_path_cm2_V_s": 3.91}, "PBEsol": {"sign": "as of holes", "Hall_density_1e22_per_cm3": 0.741, "Hall_density_per_atom": 0.119, "Hall_mobility_for_each_nm_of_path_cm2_V_s": 3.65}, "LAK": {"sign": "as of holes", "Hall_density_1e22_per_cm3": 0.667, "Hall_density_per_atom": 0.108, "Hall_mobility_for_each_nm_of_path_cm2_V_s": 3.92}, "HSE06": {"sign": "as of holes", "Hall_density_1e22_per_cm3": 0.644, "Hall_density_per_atom": 0.104, "Hall_mobility_for_each_nm_of_path_cm2_V_s": 3.94}, "r²SCAN with spin–orbit coupling": {"sign": "as of holes", "Hall_density_1e22_per_cm3": 0.656, "Hall_density_per_atom": 0.106, "Hall_mobility_for_each_nm_of_path_cm2_V_s": 4.04}}, "by_band_in_r²SCAN_for_equal_paths": {"about": "The bands near the Fermi level, upwards in energy, but for those with next to no part. Two that a screw axis sticks together on a face of the zone count as one.", "bands": [{"percent_of_the_conductivity": 6.5, "part_of_the_mean_Hall_coefficient_1e-10_m3_C": 1.29}, {"percent_of_the_conductivity": 14.3, "part_of_the_mean_Hall_coefficient_1e-10_m3_C": 2.62}, {"percent_of_the_conductivity": 79.0, "part_of_the_mean_Hall_coefficient_1e-10_m3_C": 5.42}, {"percent_of_the_conductivity": 0.3, "part_of_the_mean_Hall_coefficient_1e-10_m3_C": -0.183}]}, "magnetoresistance": {"about": "The rise of the resistivity in a field, in % and to no finer than 0.001, for equal paths. It depends only on the field times the path. A mean is over fields and currents along x, y and z. These values have no lab check.", "transverse_mean": {"r²SCAN": {"100 T nm": 2.6, "1000 T nm": 39.0}, "PBEsol": {"100 T nm": 2.8, "1000 T nm": 43.0}, "LAK": {"100 T nm": 2.4, "1000 T nm": 36.0}, "HSE06": {"100 T nm": 1.9, "1000 T nm": 31.0}, "r²SCAN with spin–orbit coupling": {"100 T nm": 2.3, "1000 T nm": 38.0}}, "longitudinal_mean": {"r²SCAN": {"100 T nm": 1.5, "1000 T nm": 31.0}, "PBEsol": {"100 T nm": 1.6, "1000 T nm": 29.0}, "LAK": {"100 T nm": 1.5, "1000 T nm": 33.0}, "HSE06": {"100 T nm": 1.2, "1000 T nm": 31.0}, "r²SCAN with spin–orbit coupling": {"100 T nm": 1.3, "1000 T nm": 27.0}}}, "Fermi_surface": {"r²SCAN": {"rho_lambda_1e-16_ohm_m2": 23.4, "mean_speed_1e5_m_s": 7.82, "ballistic_conductance_1e15_S_m2": {"(001)": 0.305, "(110)": 0.322, "(111)": 0.32}}, "PBEsol": {"rho_lambda_1e-16_ohm_m2": 23.1, "mean_speed_1e5_m_s": 7.18, "ballistic_conductance_1e15_S_m2": {"(001)": 0.308, "(110)": 0.327, "(111)": 0.325}}, "LAK": {"rho_lambda_1e-16_ohm_m2": 23.8, "mean_speed_1e5_m_s": 8.1, "ballistic_conductance_1e15_S_m2": {"(001)": 0.3, "(110)": 0.316, "(111)": 0.314}}, "HSE06": {"rho_lambda_1e-16_ohm_m2": 24.6, "mean_speed_1e5_m_s": 8.65, "ballistic_conductance_1e15_S_m2": {"(001)": 0.288, "(110)": 0.305, "(111)": 0.305}}, "r²SCAN with spin–orbit coupling": {"rho_lambda_1e-16_ohm_m2": 23.5, "mean_speed_1e5_m_s": 7.7, "ballistic_conductance_1e15_S_m2": {"(001)": 0.303, "(110)": 0.32, "(111)": 0.318}}}, "at_0_K": {"Hall_coefficient_1e-10_m3_C": {"r²SCAN": {"equal_mean_free_paths": 9.54, "equal_relaxation_times": 8.31}}, "largest_change_of_a_component_with_finer_meshes_and_sheets_in_r²SCAN": {"equal_mean_free_paths": {"1e-10_m3_C": 0.018, "percent_of_the_largest_component": 0.2}, "equal_relaxation_times": {"1e-10_m3_C": 0.011, "percent_of_the_largest_component": 0.1}}}, "copper_calculated_likewise": {"Hall_coefficient_at_295_K_1e-10_m3_C": {"with_the_phonons'_scattering": {"r²SCAN": -0.399, "PBEsol": -0.389, "RPBE": -0.477}, "equal_mean_free_paths": {"r²SCAN": -0.357, "PBEsol": -0.358, "LAK": -0.35, "HSE06": -0.375}, "equal_relaxation_times": {"r²SCAN": -0.452, "PBEsol": -0.453, "LAK": -0.444, "HSE06": -0.472}}, "transverse_magnetoresistance_at_100_T_nm_percent": {"r²SCAN": 0.027, "PBEsol": 0.027, "LAK": 0.027, "HSE06": 0.028}}, "structure_in_r²SCAN": {"conventional_cell": {"lengths_A": [7.4855, 7.4855, 7.4855], "angles_deg": [90.0, 90.0, 90.0]}, "primitive_vectors_A": [[-3.7427, 3.7427, 3.7427], [3.7427, -3.7427, 3.7427], [3.7427, 3.7427, -3.7427]], "fractional_sites": [["Re", 0.0, 0.0, 0.0], ["Al", 0.4954, 0.3075, 0.1879], ["Al", 0.1196, 0.3075, 0.8121], ["Al", 0.8804, 0.6925, 0.1879], ["Al", 0.5046, 0.6925, 0.8121], ["Al", 0.1879, 0.4954, 0.3075], ["Al", 0.8121, 0.1196, 0.3075], ["Al", 0.1879, 0.8804, 0.6925], ["Al", 0.8121, 0.5046, 0.6925], ["Al", 0.3075, 0.1879, 0.4954], ["Al", 0.3075, 0.8121, 0.1196], ["Al", 0.6925, 0.1879, 0.8804], ["Al", 0.6925, 0.8121, 0.5046]]}, "run_times": ["r²SCAN relaxation of the crystal, with a search for lower electronic states, in our DFT code (13 atoms): 45 s on 32 vCPUs (Intel Xeon).", "r²SCAN Fermi sheets at 295 K, with their orbits in a magnetic field, in our DFT code, in which at least one calculation stopped for want of memory: 59 s on 16 vCPUs (Intel Xeon).", "r²SCAN Fermi sheets at 295 K, with their orbits in a magnetic field, in our DFT code (13 atoms): 78 s on 16 vCPUs (Intel Xeon).", "r²SCAN Fermi sheets at 0 K, with their orbits in a magnetic field, in our DFT code, 2 runs (13 atoms): 21 to 124 s each on 16 vCPUs (Intel Xeon).", "PBEsol Fermi sheets at 295 K, with their orbits in a magnetic field, in our DFT code, in which at least one calculation stopped for want of memory: 82 s on 16 vCPUs (Intel Xeon).", "PBEsol Fermi sheets at 295 K, with their orbits in a magnetic field, in our DFT code (13 atoms): 34 s on 16 vCPUs (Intel Xeon).", "LAK Fermi sheets at 295 K, with their orbits in a magnetic field, in our DFT code (13 atoms): 190 s on 16 vCPUs (AMD EPYC).", "HSE06 Fermi sheets at 295 K, with their orbits in a magnetic field, in our DFT code (13 atoms): 146 s on 16 vCPUs (AMD EPYC).", "r²SCAN with spin–orbit coupling Fermi sheets at 295 K, with their orbits in a magnetic field, in our DFT code, in which at least one calculation stopped for want of memory: 85 s on 16 vCPUs (Intel Xeon).", "r²SCAN with spin–orbit coupling Fermi sheets at 295 K, with their orbits in a magnetic field, in our DFT code (13 atoms): 42 s on 16 vCPUs (Intel Xeon).", "r²SCAN Fermi sheets at 295 K, for the sum over their triangles, in our DFT code (13 atoms): 67 s on 16 vCPUs (AMD EPYC).", "PBEsol Fermi sheets at 295 K, for the sum over their triangles, in our DFT code (13 atoms): 47 s on 16 vCPUs (Intel Xeon).", "r²SCAN with spin–orbit coupling Fermi sheets at 295 K, for the sum over their triangles, in our DFT code (13 atoms): 35 s on 16 vCPUs (AMD EPYC)."]}